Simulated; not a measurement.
{"formula": "IrSbS", "space_group": "Pbca", "property": "point defect", "of": {"defect": "O on S's site"}, "method": {"name": "HSE06 supercell at one k-point, with the atoms held where r²SCAN left them after a search in PBEsol, and corrected for its size", "program": "VASP 6.6.1, with our DFT code for the band gap and the permittivities, and pydefect 0.10.1 for the correction"}, "notes": ["Charges from +2 to −2 were calculated, in a supercell of 96 atoms whose images lie 12.3 Å apart. There, at one mean-value k-point, away from Γ, VASP relaxed 15 defect structures with PBEsol, and then, with r²SCAN, the best at each charge that the defect held. A relaxation stops, often at its first step in the second functional, once it is predicted to gain under 4 meV more in the first or 8 meV in the second, and that gain is counted. One that runs out of steps may have up to 50 meV left. The size correction (after Kumagai and Oba) uses a static permittivity of 17.3 to 19.3 by axis.", "An electron that might trap itself beside it wasn't sought. Only the nearest neighbours are listed, so longer bonds may be left out.", "The remaining notes are on the crystal's structure and ground state.", "The gap in r²SCAN is typically 20 to 30% too narrow, by our tests."], "caution": "Some of these results are doubtful; see the notes after them.", "structure": {"cell": {"a": 6.074, "b": 6.159, "c": 12.189}, "sites": [["Ir", "8c", 0.0102, 0.1755, 0.1202], ["Sb", "8c", 0.118, 0.061, 0.3203], ["S", "8c", 0.1226, 0.6905, 0.5675]], "relaxed_in": "r²SCAN", "starting_structure": "a guess, made by putting other elements into another crystal's structure, and relaxing or resizing it with learned potentials"}, "values": {"host_band_gap_eV": 2.08}, "ground_state": {"method": "r²SCAN", "program": "our DFT code", "energy_above_hull_meV_per_atom": 0, "magnetic_order": "none"}, "notes_on_the_results": {"notes": ["VASP then ran HSE06 on two of the defect's structures and on the perfect cell, with the atoms held. Those are the states that were stable in r²SCAN or might become so, and the hybrid hasn't tested any other charge. The valence-band top is the perfect cell's highest level, moved by r²SCAN's step from its k-point to the true top, and the gap of 2.1 eV is HSE06's by our DFT code. These values leave out spin–orbit coupling, which hardly changes the ground state's gap.", "A carrier is widely spread in the hybrid. In so small a cell its exchange with itself and the size correction then make its level too deep, so that isn't settled.", "A charge of −2 isn't counted, since its last carriers are probably the band's own, which only so small a cell holds near the defect.", "As the Fermi level rises through the gap, the defect's charge seems to go from 0 to −2. (0/−2) isn't settled, and came out 1.87 eV above the valence-band top and 0.22 eV below the conduction-band bottom. It takes more than one electron at once, and there the charge −1 lies at most 0.22 eV higher (which is what a free electron adds to the charge of 0), so the size of any negative U isn't known. No positive state was found to be stable in the gap.", "Counting from the valence-band top, the study from r²SCAN's energies, in the same gap, has no level in the gap.", "At a charge of 0, it has 1 Sb at 2.09 Å and 3 Ir at 2.46 to 2.57 Å, where S had 3 Ir at 2.43 to 2.46 Å and 1 Sb at 2.52 Å. At a charge of −2, it has 1 Sb at 2.06 Å and 2 Ir at 2.40 to 2.58 Å, where S had 3 Ir at 2.43 to 2.46 Å and 1 Sb at 2.52 Å (of which 1 Ir is now 2.65 Å away), and lies 0.3 Å off the site.", "At a charge of −2 a carrier has a wide orbital, which in so small a cell gains up to 0.07 eV too much by exchange with itself, so it may be bound that much less.", "That near the conduction-band bottom, and at so high a charge, (0/−2) may not lie in the gap at all, given the error of the correction for the cell's size.", "Another form of this crystal is 4 meV per atom lower, so this one may be unstable to a distortion that this supercell can't hold."], "on_the_method": {"known_error": "This sort of defect wasn't checked systematically, but donors' levels deeper than 0.1 eV were 0.3 eV from measured ones on average, and anion vacancies' 0.5 eV."}}, "run_times": {"this_property": ["Our DFT code, r²SCAN single point (24 atoms, 24 k-points): 16 s on 4 vCPUs (AMD EPYC).", "Our DFT code, HSE06 single point with band energies (24 atoms, 75 k-points, bands at 6 k-points): 7.0 min on 32 vCPUs (AMD EPYC).", "Our DFT code, r²SCAN single point with band energies (24 atoms, 75 k-points, bands at 4 k-points): 9 s on 16 vCPUs (AMD EPYC).", "Our DFT code, r²SCAN DFPT Γ-point phonons, permittivity and Born charges with their ground state (24 atoms, 48 k-points, further k-points of its own for the field's response): 2.7 min on 16 vCPUs (AMD EPYC).", "pydefect, finite-size charge corrections, 15 runs: 2 to 3 s each on 4 vCPUs, summing to 31 s.", "Its runs, timed or not, include those on the perfect crystal, and the semilocal search for the defect's structures."]}}